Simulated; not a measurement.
{"formula": "Ag", "space_group": "P6_3/mmc", "property": "surface energy and work function", "of": {"face": "(1 0 -1 1)", "terminations": ["Ag, with Ag at 0.20 Å and Ag at 0.41 Å beneath it as cut", "Ag, with Ag at 1.01 Å and Ag at 1.21 Å beneath it as cut"]}, "method": {"name": "r²SCAN on a slab", "program": "dft", "known_error": "In our r²SCAN tests, work functions were 0.2 eV too low on average and up to 0.7 (37 faces of 16 crystals), and five elements' mean surface energies within 21% of measurement; compounds' are untested."}, "notes": ["The surface stress is rough: in our test on one face of a metal, it went from 0.8 to 1.9 N/m with the mesh and the thickness.", "The cut breaks 45.6 Ag–Ag (2.90 to 2.91 Å) bonds per nm², for the two new faces together.", "The slab's two sides differ, so its energy and stress are their means, and any pair of numbers is in the order of the terminations.", "The slab is bare and stoichiometric. A learned potential (PET-OMat) chose its cut and starting positions, from which r²SCAN relaxed it, with its middle held. A reconstruction may have been missed, and no other thickness was tried."], "values": {"mean_surface_energy_J_per_m2": 0.98, "work_function_eV": [4.29, 4.29], "mean_tensile_surface_stress_averaged_over_directions_N_per_m": 1.0, "outer_atoms_move_out_from_slab_middle_A": [{"Ag": -0.09}, {"Ag": -0.13}]}, "measured": ["Measured on Ag (Fm-3m): mean surface energy 1.14 J/m² (crystal-vapour).", "Measured on Ag (phase not stated): work function 4.1 eV (adjusted value, contact potential).", "Measured on Ag (phase not stated): work function 4.26 eV (relatively uncertain value, photoemission).", "Measured on Ag (Fm-3m): work function 4.7 eV (clean surface)."], "structure": {"cell": {"a": 2.9, "c": 9.504}, "sites": [["Ag", "2a", 0, 0, 0], ["Ag", "2c", "1/3", "2/3", 0.25]], "relaxed_in": "r²SCAN", "starting_structure": "a calculated one from the Materials Project", "slab": {"atoms": 24, "thickness_A": 14.6, "surface_cell": {"a": 2.9, "b": 9.94, "gamma": 81.6}}}, "ground_state": {"method": "r²SCAN", "program": "dft", "energy_above_hull_meV_per_atom": 0, "magnetic_order": "none"}, "notes_on_the_results": {"notes": ["Another cut of this face gives 0.98 J/m²."]}, "run_times": {"this_property": ["The learned potential PET-OMat, first guess at the structure, which DFT may not use (4 atoms): 12 s on 4 vCPUs (AMD EPYC).", "The learned potential PET-OMat, screening and relaxations of candidate slabs, 3 runs (at most 112 atoms): from 28 s (1 face) to 2.3 min (14 faces) on 16 vCPUs (AMD EPYC), summing to 3.5 min.", "r²SCAN relaxation in a fixed cell (8 atoms, 169 k-points, cell with vacuum, 4 steps): 19 s on 4 vCPUs (AMD EPYC).", "r²SCAN relaxation in a fixed cell, 3 runs (cell with vacuum): from 30 s (24 atoms, 52 k-points, 4 steps) to 88 s (48 atoms, 26 k-points, 3 steps) on 16 vCPUs (AMD EPYC), summing to 3.1 min.", "r²SCAN single point, 5 runs: from 11 s (4 atoms, 2,527 k-points) to 1.9 min (8 atoms, 1,539 k-points) on 4 vCPUs (AMD EPYC), summing to 4.1 min.", "r²SCAN single point, 3 runs (cell with vacuum): from 39 s to 1.8 min (both of those: 24 atoms, 114 k-points) on 16 vCPUs (AMD EPYC), summing to 3.6 min.", "Together these used 3.0 vCPU-hours.", "These runs were for 4 cuts of its faces together."]}}